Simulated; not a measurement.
{"formula": "Sc2NiAl8", "space_group": "P4/mmm", "property": "surface energy and work function", "of": {"face": "(0 0 1)", "terminations": ["2 Al, with Ni at 1.32 Å beneath it as cut", "ScAl, with 2 Al at 2.04 Å beneath it as cut"]}, "method": {"name": "r²SCAN on a slab", "program": "dft", "known_error": "In our r²SCAN tests, work functions were 0.2 eV too low on average and up to 0.7 (37 faces of 16 crystals), and five elements' mean surface energies within 21% of measurement; compounds' are untested."}, "notes": ["The surface stress is rough: in our test on one face of a metal, it went from 0.8 to 1.9 N/m with the mesh and the thickness.", "The cut breaks 23.7 Al–Al (2.84 Å) and 23.7 Sc–Al (2.87 Å) bonds per nm², for the two new faces together.", "The slab's two sides differ, so its energy and stress are their means, and any pair of numbers is in the order of the terminations.", "The slab is bare and stoichiometric. A learned potential (PET-OMat) chose its cut and starting positions, from which r²SCAN relaxed it, with its middle held. A reconstruction may have been missed, and no other thickness was tried."], "structure": {"cell": {"a": 4.111, "c": 10.694}, "sites": [["Sc", "2g", 0, 0, 0.311], ["Ni", "1a", 0, 0, 0], ["Al", "2e", 0, 0.5, 0.5], ["Al", "2h", 0.5, 0.5, 0.3071], ["Al", "4i", 0, 0.5, 0.1233]], "relaxed_in": "r²SCAN", "starting_structure": "a calculated one from the Alexandria database", "slab": {"atoms": 22, "thickness_A": 10.7, "surface_cell": {"a": 5.81, "b": 5.81, "gamma": 90.0}}}, "values": {"mean_surface_energy_J_per_m2": 1.46, "work_function_eV": [3.74, 3.74], "mean_tensile_surface_stress_averaged_over_directions_N_per_m": 2.4, "outer_atoms_move_out_from_slab_middle_A": [{"Al": -0.09}, {"Sc": 0.05, "Al": -0.1}]}, "ground_state": {"method": "r²SCAN", "program": "dft", "energy_above_hull_meV_per_atom": 4, "magnetic_order": "none"}, "notes_on_the_results": {"notes": ["Relaxing doubles the face's cell.", "Another cut of this face gives 1.39 J/m², as the mean of its two sides."]}, "run_times": {"this_property": ["The learned potential PET-OMat, first guess at the structure, which DFT may not use (11 atoms): 8 s on 4 vCPUs (Intel Xeon).", "The learned potential PET-OMat, screening and relaxations of candidate slabs, 3 runs (at most 112 atoms): from 22 s (1 face) to 3.7 min (13 faces) on 16 vCPUs, summing to 4.6 min.", "r²SCAN relaxation in a fixed cell, 3 runs (cell with vacuum, 4 steps): from 5 s (11 atoms, 81 k-points) to 92 s (55 atoms, 21 k-points) on 16 vCPUs, summing to 2.2 min.", "r²SCAN relaxation in a fixed cell (22 atoms, 49 k-points, cell with vacuum, 4 steps): 74 s on 4 vCPUs (Intel Xeon 6975P-C).", "r²SCAN single point, 3 runs: from 11 s (11 atoms, 1,372 k-points) to 1.7 min (55 atoms, 40 k-points, cell with vacuum) on 16 vCPUs, summing to 2.3 min.", "r²SCAN single point (11 atoms, 1,160 k-points): 4 s on one H100 GPU.", "r²SCAN single point, 4 runs: from 27 s (11 atoms, 196 k-points, cell with vacuum) to 75 s (22 atoms, 100 k-points, cell with vacuum) on 4 vCPUs (Intel Xeon), summing to 3.1 min.", "Together these used 2.7 vCPU-hours and 4 s of an H100.", "These runs were for 4 cuts of its faces together."]}}